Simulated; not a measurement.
{"formula": "BeF2", "space_group": "P3_121", "property": "spin–orbit splittings at the band edges", "method": {"name": "r²SCAN with spin–orbit coupling", "program": "dft", "known_error": "In our tests on 11 semiconductors with no atom heavier than tellurium, r²SCAN's split-off energies were typically 5% under the measured ones (in Carrier and Wei, arXiv:cond-mat/0403409), while its gaps are usually too narrow, and its spin splittings have had only one test against measurement (Sakano et al., arXiv:1205.3005)."}, "notes": ["The bands, and so the gap, were made self-consistent with spin–orbit coupling, with no atom moved.", "The remaining notes are on the crystal's structure and ground state.", "The gap of a halide in r²SCAN is typically 25 to 35% too narrow, by our tests."], "values": {"r²SCAN_gap_without_the_coupling_eV": 9.43, "r²SCAN_gap_with_the_coupling_eV": 9.43, "valence_top_at": "K", "conduction_bottom_at": "Γ", "valence_spin_splitting_meV": 0, "conduction_spin_splitting_meV": 0, "conduction_spin_splitting_coefficient_α_eV_Å": "under 0.05"}, "structure": {"cell": {"a": 4.68, "c": 5.139}, "sites": [["Be", "3a", 0.4631, 0, "1/3"], ["F", "6c", 0.1339, 0.7213, 0.4441]], "relaxed_in": "r²SCAN", "starting_structure": "a measured one from the Crystallography Open Database"}, "ground_state": {"method": "r²SCAN", "program": "dft", "energy_above_hull_meV_per_atom": 0, "magnetic_order": "none"}, "notes_on_the_results": {"notes": ["Without the coupling, the valence edge at K has three levels within 224 meV. With it, the second pair of levels there lies 211 meV lower than the first, and the third 232 meV lower. The closest fit to one threefold level has a split-off energy of 22 meV. That doesn't count as a value, since unrelated levels can fit so small an energy by chance.", "Without the coupling, the conduction edge isn't a threefold level that lies clear of the other bands, so it gets no split-off energy.", "Spins at the valence edge: the band's two branches lie within 1 meV of each other. The edge is a valley away from the k-points at which time reversal makes them meet, so it has no linear coefficient.", "Spins at the conduction edge: the band's two branches lie within 1 meV of each other. Near Γ they have no splitting that is linear in k, or one with a coefficient under 0.05 eV Å."]}, "run_times": {"this_property": ["r²SCAN+SOC single point with band energies (9 atoms, 5×5×5 k-mesh, with a search for the band edges over many further k-points): 10 s on 16 vCPUs (AMD EPYC)."]}}